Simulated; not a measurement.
{"formula": "La6Ge2SeS3", "space_group": "C2/m", "property": "electric field gradients and quadrupole couplings", "method": {"name": "r²SCAN+rVV10", "program": "dft", "known_error": "In our tests on 74 crystals, 83 quadrupole couplings of various elements lay typically 10% from the measured ones, and within 25% four times in five, though small ones can be far off."}, "notes": ["The gradients are for atoms at rest. Vzz is the tensor's principal value of largest size. A coupling is the size of eQVzz/h, for the isotope's tabulated quadrupole moment Q (Stone, IAEA, INDC(NDS)-0833, 2021). A site's number counts its element's sites in the structure's order."], "caution": "Some of these results are doubtful; see the notes after them.", "values": {"sites": {"La1": {"Vzz_1e21_V_per_m2": 1.94, "asymmetry": 0.25, "Vzz_axis": "at 51° to its shortest bond (to S)", "isotope": "139La", "quadrupole_coupling_size_MHz": 9.67, "highest_NQR_line_MHz": 2.06}, "La2": {"Vzz_1e21_V_per_m2": 5.99, "asymmetry": 0.35, "Vzz_axis": "along its bonds to S and Se", "isotope": "139La", "quadrupole_coupling_size_MHz": 29.8, "highest_NQR_line_MHz": 6.31}, "La3": {"Vzz_1e21_V_per_m2": -6.26, "asymmetry": 0.09, "Vzz_axis": "along its bonds to Ge and S", "isotope": "139La", "quadrupole_coupling_size_MHz": 31.2, "highest_NQR_line_MHz": 6.67}, "Ge": {"Vzz_1e21_V_per_m2": -0.61, "asymmetry": 0.74, "isotope": "73Ge", "quadrupole_coupling_size_MHz": 2.88, "highest_NQR_line_MHz": 0.457}, "Se": {"Vzz_1e21_V_per_m2": -2.64, "asymmetry": 0.63}, "S1": {"Vzz_1e21_V_per_m2": -1.2, "asymmetry": 0.52, "isotope": "33S", "quadrupole_coupling_size_MHz": 2.02, "highest_NQR_line_MHz": 1.05}, "S2": {"Vzz_1e21_V_per_m2": -1.0, "asymmetry": 0.29, "isotope": "33S", "quadrupole_coupling_size_MHz": 1.68, "highest_NQR_line_MHz": 0.852}}}, "structure": {"cell": {"a": 18.586, "b": 4.296, "c": 8.525, "beta": 102.57}, "sites": [["La", "4i", 0.1668, 0, 0.5835], ["La", "4i", 0.1692, 0, 0.0858], ["La", "4i", 0.499, 0, 0.7419], ["Ge", "4i", 0.3353, 0, 0.6705], ["Se", "2a", 0, 0, 0], ["S", "2c", 0, 0, 0.5], ["S", "4i", 0.3346, 0, 0.1656]], "relaxed_in": "r²SCAN+rVV10", "starting_structure": "a calculated one from the Alexandria database"}, "ground_state": {"method": "r²SCAN+rVV10", "program": "dft", "energy_above_hull_meV_per_atom": 24, "magnetic_order": "none"}, "notes_on_the_results": {"notes": ["At Ge, Se, S1 and S2, a coarser mesh of k-points may change the gradient by up to a quarter, or by 0.04 × 10²¹ V/m² where it is small."]}, "run_times": {"this_property": ["r²SCAN+rVV10 single point with electric field gradients, 2 runs (12 atoms): 18 s (288 k-points) and 33 s (648 k-points) on 16 vCPUs (AMD EPYC)."]}}